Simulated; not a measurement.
{"material": "amorphous SiO₂/largely crystalline HfO₂ with an oxide layer of 50% Dy and 50% V", "family": "dipole layers between amorphous silica and largely crystalline hafnia", "design": {"dopant": "Dy", "codopant": "V", "share": 50}, "added_cations_1e14_per_cm2": {"Dy": 3.63, "V": 3.63}, "method": "Learned potentials made this structure. NEP89 quenched the two films, and PET-MAD relaxed them, and then, with every mass set to 25 u, melted the middle of the stack at 5000 K, held it at 3200 K for 4.5 ps, cooled it to 1400 K in 9 ps and then to 100 K, and relaxed it. r²SCAN in our DFT code at 500 eV (PAW, Γ point, dipole correction) then relaxed it for up to 12 steps, towards 0.12 eV/Å. Atoms tagged 0 stayed where the potentials put them, and those tagged 2 moved as one body. The undoped stacks' and crystalline oxides' values were calculated beforehand in our DFT code, with the same PAW files. A threshold shift is the vacuum step of a blank, which is the same stack with a layer of HfO₂, less this stack's. The learned potential is poor for open 4f shells, so it melted Y in place of Dy, and only the DFT relaxation tells the two apart. There Dy is trivalent, with its 4f electrons held in the core, so their levels are left out of the gap.", "check_against_measurements": "This method missed its check: for six elements, differences between mean shifts were 0.32 V off, where 0.25 was allowed and predicting no change gives 0.44. That supports a large change's direction, and not its size. The other quantities are unchecked. Measured with Dy alone, in other stacks: about −0.25 V from a 1 nm cap, of which an unknown share reached the interface (Van Elshocht et al., Journal of Vacuum Science and Technology B 27, 209, 2009). No measured shift was compared for V.", "limits": "There is no silicon channel, gate metal or fixed charge, and the layer was put at the interface by hand. The potentials have no explicit long-range electrostatics. PET-MAD's energies favour large dipoles more than r²SCAN's do, so it probably exaggerates differences between layers. The slab's free faces can set its gap. The melt's height is fixed by an assumed volume for each oxide, which the added thickness mostly repeats.", "note": "This is one small glass. Its step scatters from glass to glass by 0.6 to 1.2 V, depending on the layer, so only the mean of many is a prediction. A state's shares are as our DFT code divides it among the atoms, and another division would give other shares.", "caution": "Some of these results are doubtful; see the notes after them.", "zero_of_the_shifts": "The blank only adds HfO₂ to HfO₂, which should shift nothing, yet its vacuum step lies 0.26 ± 0.05 V from that of the stack with no layer, for an unknown cause. So the zero of these shifts is unsure by about that much, and those from the blank were mostly more negative than the measured ones.", "threshold_shift_of_all_cells_V": {"mean": -0.297, "standard_error": 0.083, "cells": 126, "mean_from_the_stack_with_no_layer": -0.037}, "r2SCAN": {"vacuum_step_hafnia_less_silica_eV": -0.988, "slab_gap_eV": 2.084, "highest_filled_state_shares": {"Si": 0.0, "O": 0.95, "Hf": 0.05, "Dy": 0.0, "V": 0.0}, "lowest_empty_state_shares": {"Si": 0.02, "O": 0.25, "Hf": 0.01, "Dy": 0.0, "V": 0.72}, "threshold_shift_V": -1.317, "largest_force_left_eV_per_angstrom": 0.084, "dopants": {"Dy": {"effective_coordination_number": 5.98, "oxygen_bond_angstrom": 2.296, "share_of_its_oxygens_on_Si": 0.45, "share_of_its_oxygens_on_Hf": 0.5}, "V": {"effective_coordination_number": 4.0, "oxygen_bond_angstrom": 1.73, "share_of_its_oxygens_on_Si": 0.24, "share_of_its_oxygens_on_Hf": 0.53}}, "Si_O_Si_bridges": 43, "oxygens_on_one_Si": 10, "O_O_bonds": 0}, "structure_from_the_learned_potentials": {"cell_angstrom": [10.5, 10.5, 30.0], "elements": "Si O Si Si Si O O Si O O Si O O O O O Si O Si O O O O Si O Si Si O O O O Si O O O Si Si Si O O O Si Si Si Si O Si O O O O O O Si O O Si O O O O O O O O O Si O O Si O O Hf Hf O O O O Hf O Hf O O O O O O O Hf O O O O Hf Hf O O O Hf Hf O O Hf Hf O O O Hf O O O O O O O Hf Hf O Hf O O O O O O O O Hf O Hf O Hf Hf O O Hf O Hf O Hf O Hf Hf O O Dy V O Dy O V O O O O Dy O O O V O V O O O O O Dy", "tags": "000101000001100001110101011000110100001110110110101011000011010011101011212221211122111211212222122122212211221122212211112211121211211221221111111111111111111111111111", "positions_angstrom": [[4.517, 4.554, 6.361], [3.075, 4.313, 7.054], [4.161, 9.939, 6.378], [7.093, 8.836, 12.193], [8.043, 7.101, 6.444], [4.395, 0.58, 10.434], [4.951, 3.144, 5.705], [3.866, 0.668, 8.859], [1.1, 3.578, 8.721], [8.564, 9.489, 8.81], [5.426, 1.963, 6.722], [0.152, 10.036, 10.549], [3.264, 10.387, 12.726], [9.339, 2.092, 8.449], [1.422, 2.11, 6.614], [8.844, 5.83, 5.847], [1.598, 0.598, 7.195], [3.059, 1.976, 17.094], [4.661, 0.271, 12.045], [7.922, 9.898, 11.302], [9.036, 8.365, 6.506], [5.677, 5.24, 12.371], [6.899, 2.22, 7.287], [8.644, 7.017, 14.243], [2.257, 0.732, 8.673], [5.623, 6.404, 11.269], [9.126, 9.415, 10.313], [7.51, 6.721, 7.941], [4.508, 1.939, 8.076], [8.569, 0.456, 6.552], [0.671, 9.29, 12.989], [0.512, 8.686, 11.509], [5.689, 4.797, 7.468], [8.984, 7.519, 15.739], [2.621, 10.382, 6.159], [6.006, 6.187, 8.24], [9.541, 4.578, 6.563], [8.461, 1.982, 7.068], [4.207, 7.171, 11.432], [5.731, 5.873, 9.775], [1.667, 7.627, 11.026], [9.264, 9.726, 7.342], [6.859, 4.572, 13.252], [2.735, 6.757, 11.871], [1.624, 3.633, 7.168], [5.259, 1.358, 15.548], [1.089, 6.693, 14.212], [5.227, 0.574, 5.907], [5.651, 9.498, 12.443], [0.638, 4.596, 6.304], [2.421, 7.264, 13.409], [5.017, 7.252, 7.519], [9.59, 7.984, 10.998], [6.154, 1.894, 14.267], [9.304, 4.631, 8.196], [4.519, 5.859, 5.37], [5.155, 7.275, 5.893], [0.322, 10.137, 7.387], [7.92, 8.434, 13.603], [7.926, 3.66, 16.57], [6.736, 7.377, 5.509], [2.571, 5.144, 11.989], [4.384, 8.617, 5.472], [4.37, 9.854, 8.018], [1.341, 7.498, 15.571], [9.699, 3.69, 10.604], [1.995, 4.076, 13.103], [8.979, 3.137, 6.046], [6.853, 7.423, 11.479], [10.008, 3.449, 9.081], [9.494, 1.506, 12.355], [1.371, 5.093, 14.309], [3.632, 2.961, 23.11], [0.216, 7.452, 17.303], [8.875, 1.55, 22.624], [3.634, 1.589, 24.584], [1.884, 4.079, 22.807], [0.403, 2.739, 16.744], [0.133, 2.965, 23.105], [3.495, 5.211, 17.715], [3.96, 4.079, 19.41], [0.307, 5.554, 20.208], [5.38, 1.551, 22.624], [3.629, 6.849, 24.555], [9.321, 8.168, 18.706], [10.114, 6.778, 13.543], [7.646, 1.304, 14.63], [1.887, 9.336, 22.796], [5.255, 6.882, 20.413], [1.768, 7.74, 18.656], [7.132, 4.41, 24.628], [2.615, 9.658, 17.021], [3.628, 4.407, 24.63], [0.135, 8.219, 23.076], [5.38, 5.557, 24.194], [8.88, 4.076, 22.813], [9.628, 3.675, 14.0], [3.638, 9.645, 24.614], [8.885, 0.295, 24.202], [1.819, 6.879, 20.531], [5.38, 4.077, 22.818], [0.134, 4.409, 24.623], [7.135, 8.216, 23.08], [9.174, 2.628, 15.544], [0.131, 6.849, 24.548], [5.378, 6.804, 22.602], [10.234, 0.884, 15.102], [9.0, 6.944, 20.4], [5.389, 9.334, 22.799], [1.884, 6.809, 22.598], [7.144, 7.611, 20.845], [3.536, 8.142, 20.876], [7.129, 1.591, 24.585], [0.136, 9.647, 24.614], [0.134, 1.59, 24.575], [8.704, 1.812, 20.529], [3.636, 8.217, 23.077], [7.129, 6.849, 24.556], [7.188, 4.267, 18.29], [3.603, 2.766, 20.919], [0.951, 3.138, 12.304], [3.428, 5.616, 20.516], [8.876, 6.806, 22.598], [7.139, 9.646, 24.619], [8.596, 5.516, 19.012], [0.477, 5.422, 17.293], [0.139, 8.018, 21.01], [1.884, 5.557, 24.186], [4.11, 5.159, 15.29], [7.129, 2.963, 23.111], [0.077, 2.632, 20.921], [3.435, 9.139, 18.741], [8.882, 5.557, 24.189], [2.171, 0.458, 15.001], [2.607, 0.139, 19.768], [5.387, 0.295, 24.203], [1.888, 1.553, 22.622], [10.499, 4.142, 18.783], [8.884, 9.334, 22.797], [1.887, 0.295, 24.2], [0.026, 0.662, 18.744], [1.934, 1.781, 20.487], [1.188, 0.663, 16.681], [6.235, 3.512, 14.294], [5.759, 5.058, 19.662], [3.08, 9.026, 14.879], [9.22, 10.041, 18.521], [2.716, 3.022, 14.059], [1.31, 0.979, 13.135], [8.328, 10.406, 19.934], [4.644, 6.09, 16.553], [10.454, 9.477, 16.833], [1.896, 3.358, 19.063], [8.16, 0.068, 17.304], [7.649, 5.792, 14.01], [8.779, 9.842, 15.327], [5.46, 1.468, 12.852], [4.943, 7.823, 18.736], [7.804, 3.739, 12.252], [9.5, 3.117, 12.277], [4.46, 7.704, 15.974], [4.72, 1.573, 17.215], [6.205, 5.628, 17.034], [7.199, 2.846, 20.994], [5.405, 2.9, 18.159], [4.883, 0.178, 18.068], [8.839, 2.966, 18.863], [2.294, 4.023, 16.182]]}, "structure_after_r2SCAN": {"cell_angstrom": [10.5, 10.5, 30.0], "elements": "Si O Si Si Si O O Si O O Si O O O O O Si O Si O O O O Si O Si Si O O O O Si O O O Si Si Si O O O Si Si Si Si O Si O O O O O O Si O O Si O O O O O O O O O Si O O Si O O Hf Hf O O O O Hf O Hf O O O O O O O Hf O O O O Hf Hf O O O Hf Hf O O Hf Hf O O O Hf O O O O O O O Hf Hf O Hf O O O O O O O O Hf O Hf O Hf Hf O O Hf O Hf O Hf O Hf Hf O O Dy V O Dy O V O O O O Dy O O O V O V O O O O O Dy", "tags": "000101000001100001110101011000110100001110110110101011000011010011101011212221211122111211212222122122212211221122212211112211121211211221221111111111111111111111111111", "positions_angstrom": [[4.517, 4.554, 6.361], [3.075, 4.313, 7.054], [4.161, 9.939, 6.378], [6.81, 9.029, 12.151], [8.043, 7.101, 6.444], [4.308, 0.63, 10.442], [4.951, 3.144, 5.705], [3.866, 0.668, 8.859], [1.1, 3.578, 8.721], [8.564, 9.489, 8.81], [5.426, 1.963, 6.722], [-0.086, 10.24, 10.677], [2.973, 10.603, 12.709], [9.339, 2.092, 8.449], [1.422, 2.11, 6.614], [8.844, 5.83, 5.847], [1.598, 0.598, 7.195], [2.653, 2.242, 17.105], [4.405, 0.431, 12.079], [7.612, 10.066, 11.195], [9.036, 8.365, 6.506], [5.385, 5.448, 12.354], [6.899, 2.22, 7.287], [8.368, 7.237, 14.192], [2.257, 0.732, 8.673], [5.362, 6.56, 11.205], [8.922, 9.575, 10.36], [7.51, 6.721, 7.941], [4.508, 1.939, 8.076], [8.569, 0.456, 6.552], [0.453, 9.466, 13.109], [0.272, 8.884, 11.623], [5.689, 4.797, 7.468], [8.662, 7.745, 15.693], [2.621, 10.382, 6.159], [6.006, 6.187, 8.24], [9.541, 4.578, 6.563], [8.461, 1.982, 7.068], [3.911, 7.275, 11.297], [5.629, 5.933, 9.765], [1.408, 7.844, 11.076], [9.264, 9.726, 7.342], [6.606, 4.79, 13.182], [2.467, 6.924, 11.879], [1.624, 3.633, 7.168], [4.888, 1.685, 15.554], [0.809, 6.901, 14.222], [5.227, 0.574, 5.907], [5.393, 9.68, 12.529], [0.638, 4.596, 6.304], [2.171, 7.424, 13.427], [5.017, 7.252, 7.519], [9.347, 8.184, 11.135], [5.818, 2.128, 14.272], [9.304, 4.631, 8.196], [4.519, 5.859, 5.37], [5.155, 7.275, 5.893], [0.322, 10.137, 7.387], [7.673, 8.646, 13.529], [7.541, 3.94, 16.549], [6.736, 7.377, 5.509], [2.253, 5.321, 12.018], [4.384, 8.617, 5.472], [4.37, 9.854, 8.018], [1.013, 7.726, 15.573], [9.574, 3.705, 10.569], [1.696, 4.28, 13.17], [8.979, 3.137, 6.046], [6.536, 7.64, 11.41], [10.008, 3.449, 9.081], [9.152, 1.692, 12.388], [1.042, 5.3, 14.344], [3.119, 3.316, 23.058], [-0.201, 7.71, 17.265], [8.362, 1.905, 22.573], [3.121, 1.944, 24.533], [1.372, 4.434, 22.756], [-0.015, 2.979, 16.73], [-0.38, 3.319, 23.054], [3.082, 5.513, 17.686], [3.514, 4.406, 19.402], [-0.169, 5.879, 20.181], [4.868, 1.905, 22.572], [3.117, 7.204, 24.504], [8.879, 8.462, 18.638], [9.848, 6.984, 13.526], [7.284, 1.499, 14.636], [1.374, 9.691, 22.744], [4.781, 7.196, 20.37], [1.316, 8.04, 18.629], [6.62, 4.764, 24.577], [2.214, 9.9, 17.0], [3.116, 4.762, 24.579], [-0.377, 8.574, 23.025], [4.868, 5.912, 24.142], [8.368, 4.431, 22.762], [9.255, 3.881, 13.991], [3.126, 10.0, 24.563], [8.373, 0.649, 24.15], [1.329, 7.203, 20.497], [4.868, 4.432, 22.767], [-0.378, 4.764, 24.571], [6.622, 8.57, 23.029], [8.772, 2.858, 15.547], [-0.381, 7.204, 24.496], [4.865, 7.159, 22.55], [9.896, 1.13, 15.056], [8.511, 7.27, 20.348], [4.877, 9.688, 22.748], [1.372, 7.164, 22.546], [6.66, 7.947, 20.789], [3.046, 8.475, 20.826], [6.617, 1.946, 24.534], [-0.376, 10.002, 24.563], [-0.378, 1.945, 24.524], [8.203, 2.126, 20.485], [3.124, 8.571, 23.026], [6.617, 7.204, 24.505], [6.743, 4.549, 18.258], [3.096, 3.099, 20.884], [0.641, 3.338, 12.393], [2.943, 5.937, 20.474], [8.364, 7.16, 22.547], [6.626, 10.001, 24.568], [8.14, 5.817, 18.973], [0.066, 5.681, 17.275], [-0.36, 8.355, 20.952], [1.371, 5.912, 24.135], [3.72, 5.377, 15.282], [6.617, 3.318, 23.06], [-0.425, 2.978, 20.85], [2.982, 9.444, 18.752], [8.369, 5.912, 24.137], [1.855, 0.733, 15.017], [2.165, 0.492, 19.722], [4.875, 0.65, 24.152], [1.376, 1.908, 22.571], [10.028, 4.442, 18.777], [8.372, 9.689, 22.745], [1.375, 0.65, 24.149], [-0.359, 0.919, 18.718], [1.441, 2.113, 20.432], [0.803, 0.916, 16.659], [5.992, 3.736, 14.229], [5.303, 5.384, 19.628], [2.688, 9.266, 14.871], [8.816, 10.334, 18.467], [2.414, 3.236, 14.126], [1.003, 1.206, 13.173], [7.881, 10.713, 19.848], [4.247, 6.353, 16.512], [10.069, 9.731, 16.786], [1.443, 3.678, 18.995], [7.828, 0.415, 17.21], [7.369, 6.023, 13.94], [8.44, 10.081, 15.276], [5.153, 1.669, 12.858], [4.471, 8.11, 18.686], [7.547, 4.007, 12.13], [9.206, 3.299, 12.268], [4.103, 7.949, 15.897], [4.317, 1.858, 17.217], [5.814, 5.91, 16.992], [6.713, 3.185, 20.919], [4.974, 3.195, 18.15], [4.466, 0.461, 18.063], [8.383, 3.245, 18.818], [1.877, 4.269, 16.252]]}, "notes_on_the_results": {"known_limit": "Where our DFT code holds a lanthanide's 4f shell in the core, it uses pslibrary's PAW files with an added f projector. That projector was set by agreement with VASP, so a repeat in VASP isn't wholly independent. "}, "run_times": ["melt and quench of 2 cells with the learned potential PET-MAD, 64 runs (168 atoms): 2,543 to 5,725 s each on 4 vCPUs (AMD EPYC, Intel Xeon).", "r²SCAN relaxation in our DFT code, 128 runs (168 atoms): 115 to 1,198 s each on 16 vCPUs (AMD EPYC, Intel Xeon).", "HSE06 single point in our DFT code, 4 runs (168 atoms): 693 to 1,513 s each on 16 vCPUs (AMD EPYC, Intel Xeon)."]}